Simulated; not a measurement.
{"formula": "CaSbO2I", "space_group": "P2_1/m", "property": "spin–orbit splittings at the band edges", "method": {"name": "r²SCAN with spin–orbit coupling", "program": "dft", "known_error": "In our tests on 11 semiconductors with no atom heavier than tellurium, r²SCAN's split-off energies were typically 5% under the measured ones (in Carrier and Wei, arXiv:cond-mat/0403409), while its gaps are usually too narrow, and its spin splittings have had only one test against measurement (Sakano et al., arXiv:1205.3005)."}, "notes": ["The bands, and so the gap, were made self-consistent with spin–orbit coupling, with no atom moved.", "The crystal has an inversion, which with time reversal keeps every level twofold, so no band's spins are split.", "Coordinates of k are in the reciprocal axes of the conventional cell.", "The remaining notes are on the crystal's structure and ground state.", "The gap in r²SCAN is typically 20 to 30% too narrow, by our tests.", "With spin–orbit coupling a gap in r²SCAN is usually too narrow, so it needn't be nearer the real one than the gap without."], "caution": "The crystal's structure or ground state is in some doubt; see the notes after the results.", "values": {"r²SCAN_gap_without_the_coupling_eV": 3.01, "r²SCAN_gap_with_the_coupling_eV": 2.9, "valence_top_at": "near k = (0.34, 0, 0.32)", "conduction_bottom_at": "near k = (0.11, 0.36, 0.21)", "valence_spin_splitting_meV": 0, "valence_spin_splitting_coefficient_α_eV_Å": 0, "conduction_spin_splitting_meV": 0, "conduction_spin_splitting_coefficient_α_eV_Å": 0}, "structure": {"cell": {"a": 7.303, "b": 4.116, "c": 7.626, "beta": 104.12}, "sites": [["Ca", "2e", 0.1588, 0.25, 0.4207], ["Sb", "2e", 0.1417, 0.25, 0.9054], ["O", "2e", 0.9728, 0.25, 0.0915], ["O", "2e", 0.9869, 0.25, 0.6527], ["I", "2e", 0.5607, 0.25, 0.2955]], "relaxed_in": "r²SCAN", "starting_structure": "a calculated one from the Alexandria database"}, "ground_state": {"method": "r²SCAN", "program": "dft", "energy_above_hull_meV_per_atom": 14, "magnetic_order": "none"}, "notes_on_the_results": {"notes": ["Without the coupling, neither edge is a threefold level that lies clear of the other bands, so no split-off energy is given.", "The remaining notes are on the crystal's structure and ground state.", "The crystal lies 14 meV per atom above another structure of this formula, one from OQMD in space group Cmcm."]}, "run_times": {"this_property": ["r²SCAN+SOC single point with band energies (10 atoms, 48 k-points, with a search for the band edges over many further k-points): 25 s on 16 vCPUs (Intel Xeon)."]}}